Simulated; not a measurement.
{"formula": "ZrNi9In2", "space_group": "R-3m", "property": "magnetocrystalline anisotropy and orbital moments", "method": {"name": "r²SCAN with spin–orbit coupling, in the projected form, by second variation, summed by tetrahedra, without the spins' canting", "program": "dft", "known_error": "On 20 ferromagnetic metals in our tests, given their measured structures and orders, it had the measured easy direction for 16 and the anisotropy constant within a factor of two for 10, but another order can reverse its sign. r²SCAN has no unique form for spins that can tilt. On 60 random magnets with small cells, in the DFT code but with smearing, older PAW data and coarser k-meshes, the spin–orbit part in its multicollinear form, which we trust less, differed from the projected form's by a median of 21%, and had the other sign for 6."}, "notes": ["The anisotropy is for 0 K, and includes the dipolar energy. We haven't tested the orbital moments against measurements.", "An element's sites are numbered as they come in the structure."], "caution": "The crystal's structure or ground state is in some doubt; see the notes after the results.", "structure": {"cell": {"a": 4.794, "c": 23.424}, "sites": [["Zr", "3a", 0, 0, 0], ["Ni", "3b", 0, 0, 0.5], ["Ni", "6c", 0, 0, 0.334], ["Ni", "18h", 0.1653, 0.8347, 0.2506], ["In", "6c", 0, 0, 0.1393]], "relaxed_in": "r²SCAN", "starting_structure": "a calculated one from the Alexandria database"}, "values": {"anisotropy_constant_MJ_per_m3": 0.27, "anisotropy_energy_meV_per_magnetic_atom": 0.029, "easy_axis": "c", "direction_is_clear_of_the_k_point_error": true, "spin_magnetisation_T": 0.19, "orbital_moments_μB": {"spins along c": {"Zr": -0.004, "Ni1": 0.019, "Ni2": 0.018, "Ni3": 0.024}, "spins along a": {"Zr": -0.004, "Ni1": 0.022, "Ni2": 0.025, "Ni3": 0.024}}}, "ground_state": {"method": "r²SCAN", "program": "dft", "energy_above_hull_meV_per_atom": 49, "magnetic_order": "ferromagnetic"}, "notes_on_the_results": {"notes": ["Spin–orbit coupling is added to the collinear state by second variation. In r²SCAN the spin moments within atomic spheres are Zr −0.10, Ni1 0.26, Ni2 0.36, Ni3 0.34 μB.", "The easy axis is c. Spins at right angles to it, along a, cost 0.0286 meV per magnetic atom more, so K = 0.266 MJ/m³, to within about 0.070 from the k-points and how they are summed.", "In meV per magnetic atom, the energy along a less that along c is made of +0.0132 from spin–orbit coupling in second variation with smearing, +0.0151 from removing the smearing and +0.0003 from the dipolar fields between the atoms (without a sample's shape). Half the change in each element's spin–orbit energy is Zr +0.0000, Ni +0.0122, In +0.0006. That splits what two elements cause together equally between them, and would add up to the first part if second order were exact. The shares leave out what removing the smearing adds, so they are at best a rough guide to which element causes the anisotropy.", "Orbital moments are means over a site's atoms, projected on orthogonalised (Löwdin) atomic orbitals, in second variation, and positive where parallel to the atom's spin.", "The anisotropy field 2|K|/M would be 3.57 T and the hardness 3.09, but no field, magnetic hardness or energy product is given as a value where μ₀M is under 0.2 T.", "The dipolar part is summed over the spin density of the run without spin–orbit coupling. It leaves out each atom's field on itself, taking an atom to be all the points that lie nearest to it.", "In its projected form, r²SCAN sees the spin density only along the direction that is being tested, so a tilt of the spins away from that direction has no exchange field. Symmetry lets the spins cant when they lie along some of these directions. The projected form leaves out the energy of that canting, which can exceed the whole anisotropy, and reverse its sign.", "The finest k-mesh has 6,912 points. The directions' energies are summed on it by tetrahedra, which have no smearing but converge more slowly with the k-mesh. The density, the spin and orbital moments and the elements' shares have a Gaussian smearing of 0.1 eV. The PAW data and the cutoff, of 528 eV, are the defaults of the DFT code.", "The remaining notes are on the crystal's structure and ground state.", "DFT often gives a metal weak moments that the real one lacks, so this one's may not be real."]}, "run_times": {"this_property": ["r²SCAN single point (12 atoms, 256 k-points, spin-polarised): 22 s on 4 vCPUs (Intel Xeon).", "NumPy and SciPy, dipolar sum over the spin density: 5 s on 4 vCPUs (Intel Xeon).", "r²SCAN single point with force-theorem magnetic anisotropy, continued from the converged state, 2 runs (12 atoms, 256 k-points, spin-polarised): 3.6 min (2,048-point k-mesh for the non-self-consistent bands) and 8.5 min (6,912-point k-mesh for the non-self-consistent bands) on 4 vCPUs (Intel Xeon).", "Together these used 50 vCPU-minutes."]}}